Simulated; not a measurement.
{"formula": "Sc4COS2", "space_group": "P2/m", "property": "plasma frequency and Fermi velocity", "method": {"name": "r²SCAN", "program": "The DFT code and BoltzTraP2 26.3.1", "known_error": "In our tests on 28 metals, its plasma frequencies missed the measured ones by 13% in the median and were mostly too high, most of all in the magnets Fe and FeSn, at 1.7 and 2.6 times the measured."}, "notes": ["BoltzTraP2 interpolated the bands from 1245 irreducible k-points. The sums over the Fermi surface are at 300 K, without spin–orbit coupling. The plasma frequency is Drude's, unscreened. All electrons are taken to have one mean free path λ, which isn't calculated. Correlations that make electrons heavier are left out."], "structure": {"cell": {"a": 5.906, "b": 3.421, "c": 6.134, "beta": 108.67}, "sites": [["Sc", "2m", 0.2542, 0, 0.7906], ["Sc", "2n", 0.2297, 0.5, 0.2084], ["C", "1a", 0, 0, 0], ["O", "1e", 0.5, 0.5, 0], ["S", "1f", 0, 0.5, 0.5], ["S", "1g", 0.5, 0, 0.5]], "relaxed_in": "r²SCAN", "starting_structure": "a calculated one from the Alexandria database"}, "values": {"plasma_frequency_eV": 3.74, "rms_fermi_velocity_1e5_m_per_s": 4.73, "resistivity_times_mean_free_path_1e-16_ohm_m2": 17.5, "lowest_plasma_frequency_eV": 3.3, "highest_plasma_frequency_eV": 4.07, "resistivity_times_mean_free_path_along_best_axis_1e-16_ohm_m2": 15.2, "resistivity_times_mean_free_path_along_worst_axis_1e-16_ohm_m2": 21.4}, "ground_state": {"method": "r²SCAN", "program": "dft", "energy_above_hull_meV_per_atom": 67, "magnetic_order": "none"}, "notes_on_the_results": {"notes": ["The plasma frequency is 4.07 eV at 9° from a, 3.81 along b and 3.30 at 9° from the normal to the ab plane, with a root mean square of 3.74. On their own k-mesh, these sums have 0.35 states per eV and atom at the Fermi level.", "The resistivity times λ is 15.2 × 10⁻¹⁶ Ω m² at 8° from the normal to the bc plane, 17.0 along b and 21.4 at 8° from c, with a harmonic mean of 17.5."]}, "run_times": {"this_property": ["r²SCAN single point with band energies, 5 runs (8 atoms, 384 k-points): from 8 s (bands at 180 k-points) to 19 s (bands at 320 k-points) on 16 vCPUs (AMD EPYC), summing to 61 s.", "BoltzTraP2, band interpolation and Boltzmann transport, 3 runs (8 atoms, 2 bands): from 3 s (180 irreducible k-points) to 7 s (1,245 irreducible k-points) on 4 vCPUs (Intel Xeon), summing to 13 s.", "Together these used 17 vCPU-minutes."]}}